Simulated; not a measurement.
{"formula": "C5H4N6O4", "space_group": "Pca2_1", "property": "relaxed structure and formation energy", "method": {"name": "r²SCAN+rVV10", "program": "dft", "known_error": "On molecular and organic crystals with hydrogen in our tests, none with a Hubbard U, it put 14 formation energies 0.1 eV per atom below their measured enthalpies, and made volumes 5% too small, on average. Its competing phases and elements may have used any of our builds. Put on one zero, their energies agreed within 0.13 meV per atom in nine of ten, but about one magnetic run in fifty ended in another state."}, "notes": ["The hull is built from a list of measured and predicted phases of these elements, in the same method. Most of those were relaxed by a learned potential and then loosely by DFT, which in a few left the potential's cell as it was.", "The formation energy leaves out zero-point energy, which matters with so much hydrogen, and in our tests those of compounds rich in N–H bonds lay 0.06 to 0.19 eV per atom below their measured enthalpies.", "The cohesive energy is relative to free atoms, and not to free molecules.", "An organic compound can lie far above the hull and still keep, since its bonds change only over high barriers.", "The groups are judged by their atoms' distances, and leave out bonds to metals.", "A label such as C1 counts that element's sites, in the structure's order.", "The formation energy is relative to graphite, H₂ molecules, O₂ molecules and N₂ molecules.", "Our list of phases has no other structure of this formula, so none was compared.", "In a crystal of molecules, the gap in r²SCAN+rVV10 was typically 35 to 45% narrower than by G₀W₀ in our tests."], "structure": {"cell": {"a": 8.072, "b": 7.252, "c": 13.737}, "sites": [["C", "4a", 0.105, 0.2324, 0], ["C", "4a", 0.1323, 0.9558, 0.1191], ["C", "4a", 0.1395, 0.7553, 0.228], ["C", "4a", 0.1659, 0.0563, 0.0306], ["C", "4a", 0.1701, 0.5972, 0.2922], ["H", "4a", 0.0992, 0.7197, 0.5954], ["H", "4a", 0.0533, 0.5349, 0.3147], ["H", "4a", 0.2346, 0.6422, 0.3579], ["H", "4a", 0.2538, 0.4964, 0.7545], ["O", "4a", 0.0288, 0.8831, 0.2552], ["O", "4a", 0.0551, 0.6017, 0.9771], ["O", "4a", 0.1202, 0.4038, 0.5977], ["O", "4a", 0.2241, 0.1296, 0.3954], ["N", "4a", 0.0048, 0.6627, 0.5525], ["N", "4a", 0.0236, 0.4772, 0.5401], ["N", "4a", 0.0248, 0.0166, 0.1827], ["N", "4a", 0.1737, 0.2756, 0.9169], ["N", "4a", 0.2077, 0.7941, 0.1446], ["N", "4a", 0.2303, 0.9966, 0.4648]], "relaxed_in": "r²SCAN+rVV10", "before_relaxation": {"source": "a measured one from the Crystallography Open Database", "space_group": "Pca2_1", "cell": {"a": 8.317, "b": 7.226, "c": 14.148}, "sites": [["C", "4a", 0.102, 0.2331, 0], ["C", "4a", 0.1372, 0.9607, 0.1194], ["C", "4a", 0.1511, 0.7624, 0.2261], ["C", "4a", 0.1657, 0.0597, 0.0311], ["C", "4a", 0.1849, 0.6065, 0.2905], ["H", "4a", 0.082, 0.714, 0.584], ["H", "4a", 0.0835, 0.5493, 0.3102], ["H", "4a", 0.2424, 0.6522, 0.3463], ["H", "4a", 0.2487, 0.5145, 0.7579], ["O", "4a", 0.0431, 0.889, 0.254], ["O", "4a", 0.0537, 0.6025, 0.978], ["O", "4a", 0.1169, 0.4007, 0.595], ["O", "4a", 0.2353, 0.1284, 0.3965], ["N", "4a", 0.0058, 0.6609, 0.5511], ["N", "4a", 0.023, 0.4754, 0.5392], ["N", "4a", 0.035, 0.0226, 0.1809], ["N", "4a", 0.1616, 0.2745, 0.9174], ["N", "4a", 0.2136, 0.8001, 0.1441], ["N", "4a", 0.235, 0.998, 0.4673]]}}, "values": {"formation_energy_eV_per_atom": -0.009, "energy_above_hull_meV_per_atom": 594, "cohesive_energy_eV_per_atom": 4.64, "band_gap_eV": 3.63, "gap_is_direct": false, "least_direct_gap_eV": 3.66, "density_g_per_cm3": 1.75, "volume_Å3_per_atom": 10.58, "magnetic_order": "none", "covalent_groups_of_non_metals_per_formula_unit": {"C5H4N6O4": 1}, "dimensions_of_bonding": 0, "is_polar": true, "nearest_neighbours_Å": {"H–N": 1.05, "C–H": 1.09, "O–N": 1.22, "C–N": 1.3, "C–O": 1.34}, "neighbours": {"C1 and C2": "2 N at 1.31 to 1.37 Å and 1 C at 1.43 to 1.44 Å", "C3": "1 N at 1.30 Å, 1 O at 1.34 Å and 1 C at 1.47 Å", "C4": "1 N at 1.31 Å and 2 C at 1.43 and 1.44 Å", "C5": "3 H at 1.09 Å and 1 C at 1.47 Å", "H1": "1 N at 1.05 Å, facing 1 N at 1.78 Å (N–H···N 165°)", "H2, H3 and H4": "1 C at 1.09 Å", "O1": "1 C at 1.34 Å and 1 N at 1.39 Å (C–O–N 107°)", "O2 and O3": "1 N at 1.22 to 1.23 Å", "O4": "2 N at 1.36 and 1.37 Å (112° apart)", "N1": "1 H at 1.05 Å, 1 N at 1.37 Å and 1 C at 1.37 Å (N–N–C 124°)", "N2": "2 O at 1.22 and 1.23 Å (126° apart) and 1 N at 1.37 Å", "N3, N4 and N6": "1 C at 1.31 Å and 1 O at 1.36 to 1.39 Å (C–N–O 103 to 106°)", "N5": "2 C at 1.30 and 1.37 Å (103° apart)"}, "lowest_mixture_of_other_formulas": [{"formula": "C3H3O3N3", "space_group": "C2/c", "share_of_atoms": 0.842, "formation_energy_eV_per_atom": -0.711, "structure_is_from": "the Materials Project"}, {"formula": "N2", "space_group": "P4_2/mnm", "share_of_atoms": 0.105, "formation_energy_eV_per_atom": -0.047, "structure_is_from": "the Materials Project"}, {"formula": "C", "share_of_atoms": 0.053}], "energy_above_that_mixture_meV_per_atom": 594}, "measured": ["Measured at 173 K: a = 8.317 Å, b = 7.226 Å and c = 14.148 Å (Yu et al., New J. Chem., 2017; COD 7055911). The relaxed volume is 5.4% smaller. In the measured cell, the relaxed fractional coordinates put every atom but H within 0.15 Å of its measured place, and every H within 0.28 Å. A measured place of H is often rough, above all where it was found with X-rays, which hardly see H and put it too near the atom that it is bonded to.", "Measured: volume 11.19 Å³/atom (173 K, diffraction)."], "notes_on_the_results": {"notes": ["DFT reaches this structure both by itself and after a learned potential has taken the relaxation's first steps. No distortion of lower symmetry was looked for, except any that an order of spins or orbitals brings, so the crystal may be unstable against one.", "Its volume ends 5% smaller than in the measured structure from which it began. The calculation leaves out thermal and zero-point expansion.", "The strongest bonds, judged by their lengths, form separate C₅H₄O₄N₆ groups, and the shortest contact between those is H–N at 1.78 Å. Between atoms other than H it is N–N at 2.81 Å.", "No moments survive from a start with parallel spins.", "The band gap is indirect, from Γ to the zone-boundary point k = (0, 0.5, 0). The least direct gap lies at Γ. Here k is in the reciprocal axes of the conventional cell."]}, "run_times": {"relaxation_and_ground_state": ["The learned potential PET-MAD, first guess at the structure, which DFT may not use (76 atoms): 35 s on 4 vCPUs (AMD EPYC).", "r²SCAN+rVV10 single point, 2 runs (76 atoms, 18 k-points, spin-polarised): 35 to 39 s each on 16 vCPUs (Intel Xeon).", "r²SCAN+rVV10 relaxation, 4 runs (76 atoms): from 25 s (8 k-points, 5 steps) to 2.3 min (18 k-points, 16 steps) on 16 vCPUs (Intel Xeon), summing to 4.2 min.", "r²SCAN+rVV10 single point with band energies, 2 runs (76 atoms, 18 k-points): 60 s (bands at 72 k-points) and 63 s (bands at 27 k-points) on 16 vCPUs.", "Together these used 2.0 vCPU-hours."]}}